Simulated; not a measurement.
{"formula": "PaOSeCl", "space_group": "R3m", "property": "orbital make-up of the electronic states", "method": {"name": "r²SCAN+rVV10, with Löwdin's projections of the states", "program": "our DFT code", "known_error": "In our tests on 61 crystals, our DFT code and VASP agreed within 0.05 eV on a centre and 1 point on a share nine times in ten, but another choice of orbitals often changes a share by 10 to 60% of itself, and typically moves a centre by 0.1 eV, or by 0.3 for an early metal's d and 0.7 for a metal's p."}, "notes": ["Our DFT code projects the states on free atoms' orbitals, made orthogonal by Löwdin's method, and our own script averages over energy, so counts and shares are approximate.", "A shell's centre is the mean energy of the middle 80% of its filled states, over all its element's atoms, and its marks are the means around their 10% and 90% points. Its count includes its share of the bonds, so a formally empty shell has one too.", "What a shell has below the lowest energy that is counted, as in the 2s bands of N, O and F, is left out, so its count can be short.", "Energies are from the valence-band top, and states are counted down to −12 eV. A shell may have gaps between its marks, so its centre is a mean and needn't be a level. Weight in a distant band can pull a mark far out, and the centre too.", "In reality the 5f states of Pa are much changed by spin–orbit coupling and by correlation, which are left out, so their figures are only a rough guide.", "The shares of the highest filled and the lowest empty state are means over any states that are degenerate with them. Those within 0.3 eV can differ, since a flatter band nearby can outweigh that state.", "The rest of the states lies in shells that aren't named, such as most elements' outer s, or in no orbital, as between the atoms. Most metals' empty p shells aren't projected on, so their neighbours' counts and shares take in part of that weight.", "The d shell of Pa is wide enough to take in part of the neighbours' states, so its weight in the filled states can be too high.", "These states are calculated without spin–orbit coupling, which would split Se 4p.", "The remaining notes are on the crystal's structure and ground state.", "Few compounds of Pa have been made, so a missing competing phase is likelier than usual.", "Where empty 5f levels set the gap, that in r²SCAN+rVV10 can be far narrower than a hybrid functional's, and we haven't tested it against measurement.", "With spin–orbit coupling a gap in r²SCAN+rVV10 is usually too narrow, so it needn't be nearer the real one than the gap without."], "structure": {"cell": {"a": 3.835, "c": 20.481}, "sites": [["Pa", "3a", 0, 0, 0], ["O", "3a", 0, 0, 0.3242], ["Se", "3a", 0, 0, 0.7564], ["Cl", "3a", 0, 0, 0.5693]], "relaxed_in": "r²SCAN+rVV10", "starting_structure": "a calculated one from the Alexandria database"}, "values": {"filled_shells": {"Pa 6d": {"electrons_per_atom": 2.0, "centre_eV": -4.01, "lower_mark_eV": -8.9, "upper_mark_eV": -1.1}, "Pa 5f": {"electrons_per_atom": 1.6, "centre_eV": -2.15, "lower_mark_eV": -5.0, "upper_mark_eV": -0.4}, "O 2p": {"electrons_per_atom": 4.5, "centre_eV": -4.34, "lower_mark_eV": -5.6, "upper_mark_eV": -1.9}, "Se 4p": {"electrons_per_atom": 4.2, "centre_eV": -1.22, "lower_mark_eV": -3.0, "upper_mark_eV": -0.4}, "Cl 3p": {"electrons_per_atom": 5.3, "centre_eV": -2.9, "lower_mark_eV": -4.4, "upper_mark_eV": -1.7}}, "shares_within_0.3_eV_of_the_valence_band_top_percent": {"Se 4p": 55, "Pa 5f": 22, "Cl 3p": 10, "O 2p": 7, "Pa 6d": 4, "the rest": 3}, "shares_within_0.3_eV_of_the_conduction_band_bottom_percent": {"Pa 5f": 91, "Pa 6d": 3, "Se 4p": 2, "Cl 3p": 1, "O 2p": 1, "the rest": 1}, "shares_of_the_highest_filled_state_percent": {"Se 4p": 50, "Pa 5f": 30, "Cl 3p": 10, "O 2p": 6, "Pa 6d": 3, "the rest": 1}, "shares_of_the_lowest_empty_state_percent": {"Pa 5f": 95, "Pa 6d": 3, "Se 4p": 1}}, "ground_state": {"method": "r²SCAN+rVV10", "program": "our DFT code", "energy_above_hull_meV_per_atom": 0, "magnetic_order": "none"}, "run_times": {"this_property": ["Our DFT code, r²SCAN+rVV10 single point with density of states (4 atoms, 8×8×8 k-mesh, 17×17×17 k-mesh for the density of states): 7 s on 16 vCPUs (AMD EPYC)."]}}